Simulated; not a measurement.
{"formula": "TlPdF6", "space_group": "P-1", "property": "relaxed structure and formation energy", "method": {"name": "r²SCAN", "program": "our DFT code", "known_error": "On oxides and halides in our tests, it missed measured formation enthalpies by 0.07 eV per atom and volumes by 1% on average. Its competing phases and elements may have used any of our builds. Put on one zero, their energies agreed within 0.13 meV per atom in nine of ten, but about one magnetic run in fifty ended in another state."}, "notes": ["The values with spin–orbit coupling rest on a further run, with no atom moved and the spins started along c. All the others leave it out. In our tests on six compounds, our DFT code and VASP differed by 0.01 eV per atom on average in the coupling's effect on the formation energy.", "The hull is built from a list of measured and predicted phases of these elements, in the same method. Most of those were relaxed by a learned potential and then loosely by DFT, which in a few left the potential's cell as it was.", "In our tests the cohesive energies of 22 transition metals missed by 0.4 eV per atom on average, and a compound carries its elements' errors in proportion.", "Without spin–orbit coupling, which lowers free atoms of Tl, Pb, Bi and Po, the cohesive energy is too high.", "A label such as F1 counts that element's sites, in the structure's order.", "The formation energy is relative to hcp Tl, fcc Pd (ferromagnetic in r²SCAN, unlike the real metal; the moments lower that metal by about 10 meV per Pd atom) and F₂ molecules.", "Our list of phases has no other structure of this formula, so none was compared.", "Its gap is called direct or indirect in the zone of the magnetic cell, which is twice as large as the crystal's primitive cell and folds its bands.", "r²SCAN can choose the wrong magnetic order, or give one to a crystal that really has none."], "caution": "Some of these results are doubtful; see the notes after them.", "values": {"formation_energy_eV_per_atom": -1.7, "energy_above_hull_meV_per_atom": 44, "cohesive_energy_eV_per_atom": 3.13, "band_gap_eV": 0.84, "gap_is_direct": true, "least_direct_gap_eV": 0.84, "density_g_per_cm3": 6.23, "volume_Å3_per_atom": 14.16, "magnetic_order": "antiferromagnetic", "kind_of_order_is_decided_in_this_method": true, "net_moment_μB_per_formula_unit": 0.0, "formation_energy_with_spin_orbit_eV_per_atom": -1.686, "band_gap_with_spin_orbit_eV": 0.83, "dimensions_of_bonding": 3, "is_polar": false, "nearest_neighbours_Å": {"Pd–F": 1.96, "Tl–F": 2.09}, "neighbours": {"Tl": "6 F (2 at 2.09 and 4 at 2.24 Å) [TlF₆ octahedron]", "Pd": "6 F (4 at 1.96 and 2 at 2.16 Å)", "F1": "1 Pd at 1.96 Å and 1 Tl at 2.24 Å (Pd–F–Tl 133°)", "F2": "1 Tl at 2.09 Å and 1 Pd at 2.16 Å (Tl–F–Pd 134°)", "F3": "1 Pd at 1.96 Å and 1 Tl at 2.24 Å (Pd–F–Tl 132°)"}, "shortest_distances_of_other_pairs_Å": {"Tl–Pd": 3.83}, "lowest_mixture_of_other_formulas": [{"formula": "PdF3", "space_group": "R-3", "share_of_atoms": 0.5, "formation_energy_eV_per_atom": -1.483, "structure_is_from": "our own calculations"}, {"formula": "TlF3", "space_group": "Pnma", "share_of_atoms": 0.5, "formation_energy_eV_per_atom": -2.006, "structure_is_from": "the Materials Project"}], "energy_above_that_mixture_meV_per_atom": 44}, "structure": {"cell": {"a": 5.047, "b": 5.141, "c": 5.675, "alpha": 66, "beta": 63.91, "gamma": 62.34}, "sites": [["Tl", "1a", 0, 0, 0], ["Pd", "1h", 0.5, 0.5, 0.5], ["F", "2i", 0.1089, 0.4238, 0.7401], ["F", "2i", 0.2551, 0.9082, 0.2489], ["F", "2i", 0.4367, 0.731, 0.7336]], "relaxed_in": "r²SCAN", "before_relaxation": {"source": "a calculated one from the Alexandria database", "space_group": "P-1", "cell": {"a": 5.232, "b": 5.282, "c": 5.767, "alpha": 65.14, "beta": 63.43, "gamma": 62}, "sites": [["Tl", "1a", 0, 0, 0], ["Pd", "1h", 0.5, 0.5, 0.5], ["F", "2i", 0.1162, 0.4187, 0.739], ["F", "2i", 0.2547, 0.8997, 0.2491], ["F", "2i", 0.4284, 0.7314, 0.7337]]}}, "notes_on_the_results": {"notes": ["DFT reaches this structure both by itself and after a learned potential has taken the relaxation's first steps. No distortion of lower symmetry was looked for, except any that an order of spins or orbitals brings, so the crystal may be unstable against one.", "Through its 6 F, Tl shares corners with 6 Pd. Through its 6 F, Pd shares corners with 6 Tl.", "Without a U, the gap in r²SCAN of a compound with moments on an open d shell can be several times too narrow."]}, "run_times": {"relaxation_and_ground_state": ["The learned potential PET-MAD, first guess at the structure, which DFT may not use (8 atoms): 13 s on 4 vCPUs (Intel Xeon).", "Our DFT code, r²SCAN single point, 5 runs: from 8 s (8 atoms, 180 k-points, light settings) to 39 s (16 atoms, 192 k-points, spin-polarised) on 4 vCPUs, summing to 95 s.", "Our DFT code, r²SCAN single point, 2 runs (8 atoms, 384 k-points, spin-polarised): 3 s each on one H100 GPU.", "Our DFT code, r²SCAN single point, 11 runs (spin-polarised, light settings): from 5 s to 15 s (both of those: 16 atoms, 90 k-points) on 16 vCPUs, summing to 1.8 min.", "Our DFT code, r²SCAN relaxation (8 atoms, 180 k-points, spin-polarised, 12 steps): 5 s on one H100 GPU.", "Our DFT code, r²SCAN relaxation (8 atoms, 100 k-points, spin-polarised, 8 steps): 36 s on 4 vCPUs (Intel Xeon Platinum 8375C).", "Our DFT code, r²SCAN single point with band energies (16 atoms, 192 k-points, bands at 304 k-points, spin-polarised): 38 s on 16 vCPUs (Intel Xeon).", "Our DFT code, r²SCAN single point with band energies, 2 runs (16 atoms, spin-polarised): 30 s (60 k-points, bands at 13 k-points) and 79 s (192 k-points, bands at 7 k-points) on 4 vCPUs (Intel Xeon).", "Our DFT code, r²SCAN+SOC single point with band energies (16 atoms, 60 k-points, bands at 13 k-points): 17 s on 16 vCPUs (AMD EPYC).", "Together these used 60 vCPU-minutes and 11 s of an H100."]}}